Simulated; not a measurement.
{"formula": "Ca6MnO8", "space_group": "Fm-3m", "property": "refractive index and optical absorption", "method": {"name": "r²SCAN+U by independent particles, moved to HSE06's gap, without excitons, local fields, phonons or spin–orbit coupling", "program": "dft", "known_error": "We have no test on magnets, and in our tests on 54 other crystals with direct gaps over 1.2 eV, it missed the refractive index measured below the gap by 3% on average."}, "notes": ["In a magnet one shift for all transitions is crude, and those within an ion's own shell, which colour many such crystals, are missing.", "The onsets share the error of HSE06's gap. In our tests on 44 magnetic insulators of 3d metals, HSE06 missed the measured gap, mostly an edge of absorption, by 0.7 eV on average, and was usually too wide.", "The remaining notes are on the crystal's structure and ground state.", "In our tests on oxides, the gap in r²SCAN with a U missed measured ones by 0.5 eV on average, and was about as often too wide as too narrow.", "r²SCAN+U can choose the wrong magnetic order, or give one to a crystal that really has none."], "caution": "Some of these results are doubtful; see the notes after them.", "structure": {"cell": {"a": 9.379}, "sites": [["Ca", "24d", 0, 0.25, 0.25], ["Mn", "4a", 0, 0, 0], ["O", "8c", 0.25, 0.25, 0.25], ["O", "24e", 0.2106, 0, 0]], "relaxed_in": "r²SCAN+U (U = 1.7 eV on Mn)", "starting_structure": "a calculated one, made by putting other elements into a structure from the Materials Project or the Crystallography Open Database and relaxing it with the learned potential PET-OMat"}, "values": {"refractive_index_at_long_wavelengths": 1.9, "electronic_permittivity": 3.6, "refractive_index_at_589_nm": 1.95, "abbe_number": 23, "onset_of_direct_absorption_at_1_per_μm_eV": 4.08, "onset_above_band_gap_eV": 0.3, "onset_of_direct_absorption_at_10_per_μm_eV": 4.29, "direct_absorption_at_589_nm_per_μm": 0, "efficiency_of_an_ideal_solar_cell_0.5_μm_thick_by_direct_absorption_percent": 0.0}, "ground_state": {"method": "r²SCAN+U", "program": "dft", "energy_above_hull_meV_per_atom": 19, "magnetic_order": "antiferromagnetic"}, "notes_on_the_results": {"notes": ["Every transition is moved up by 1.20 eV, which makes the least direct gap 3.84 eV, as in HSE06. The band gap in HSE06 is 3.79 eV, and without phonons nothing is absorbed between the two.", "The transition across r²SCAN+U's least direct gap is forbidden or nearly so: its Kane energy 2|p|²/m is under 0.01 eV. The first transition at that point whose mean Kane energy is 1 eV or more lies 0.96 eV higher.", "The polarisations' onsets lie close together: their spread, from where one reaches 1 per μm to where all do, is 0.01 eV.", "Up to 11 eV, the mean ε₂, smoothed, has peaks of 3.3 at 4.5 eV, 2.4 at 5.7 eV, 5.1 at 6.4 eV and 2.7 at 8.2 eV.", "The order of its spins splits polarisations that the given structure makes alike, so the spread of the onsets is unsure, and the birefringence may owe something to that order."]}, "run_times": {"this_property": ["HSE06 single point (30 atoms, 32 k-points, spin-polarised): 41 s on 16 vCPUs (AMD EPYC).", "r²SCAN+U single point with independent-particle optics, 2 runs (30 atoms, 108 k-points, spin-polarised): 32 s (1 k-point for the optics, 117 empty bands) and 16 min (159 empty bands) on 16 vCPUs (AMD EPYC).", "Together these used 4.6 vCPU-hours."]}}